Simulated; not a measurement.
{"material": "ErSi on diamond(001)", "family": "contacts to diamond", "design": {"semiconductor": "diamond", "face": "(001)", "contact": "ErSi", "termination": null}, "name": "ErSi on diamond(001)", "semiconductor": "diamond", "semiconductor_face": "(001)", "contact": "ErSi", "contact_structure": "CrB type", "contact_space_group": "Cmcm", "spin": "none, so any magnetic order is left out", "terminating_element": null, "segregated_element": null, "method": "Periodic cells of alternating semiconductor and contact, each with two interfaces and its own orientation of the contact, which takes the strain. The learned potential PET-MAD chose each cell's endings and arrangement. Our DFT code then relaxed all but the semiconductor's middle in r²SCAN (PAW, 480 eV). A barrier joins r²SCAN's Fermi level to the bulk's HSE06 band edges through the electrostatic potential in that middle, with spin–orbit coupling in the valence edge. It and the interface energy are means of the cell's two interfaces. The interface energy is against the bulk semiconductor and the strained contact, whose strain energy is the learned potential's, at the chemical potentials given, which are in the middle of any range that is left free, and against the pure element for any added atoms. That with no reservoir has each cell at the potentials that favour it least, of those that the two crystals allow. A relaxation has settled once its forces are under 0.12 eV/Å and the next step promises under 0.03 eV, or once they are under 0.35 eV/Å and two steps have gained under 0.03 eV.", "check_against_measurements": {"summary": "This method failed its comparison with measurements on such contacts. Against published hole barriers of 38 contacts on bare or terminated diamond, it was 0.62 eV off (root mean square), and 0.31 eV too high on average. The difference between two contacts or terminations was 0.66 eV off, which ties with the 0.67 eV of predicting none. Compounds and interface energies are unchecked. That comparison came before terminated faces were made to keep their order, and a rerun of most of those cases was no better. The calculated gap is 5.30 eV, against a measured 5.47 (as quoted by Baumann and Nemanich, Journal of Applied Physics 83, 2072, 1998). So these values are this method's, and aren't known to be a real contact's.", "properties": {}}, "known_limit": "Where our DFT code holds a lanthanide's 4f shell in the core, it uses pslibrary's PAW files with an added f projector. That projector was set by agreement with VASP, so a repeat in VASP isn't wholly independent.", "notes": ["with one cell, the barrier is that of the arrangement found, and another search could give a different one", "the 4f electrons of Er are held in the core, as for a trivalent atom", "every interface is clean and at 0 K; the search lets the outer 3 to 4 Å of each crystal mix, which for a reactive metal can take up most or all of the contact, as that may be only 11 Å thick", "the search is short and can miss the lowest arrangement, and the barriers have no image lowering or band bending", "the k-mesh is shifted to leave out the zone's centre, so states at a band's very edge aren't sampled; a negative barrier means that the Fermi level lies in the band, and its size is rough", "VASP supplied the band edges' small steps from the k-mesh to the true extrema, and the spin–orbit shift", "the learned potential was given Y in place of Er"], "electron_barrier_eV": 4.44, "hole_barrier_eV": 0.85, "hse06_band_gap_eV": 5.3, "interface_energy_J_per_m2": 4.11, "interface_energy_with_no_reservoir_J_per_m2": 4.57, "values_are": "means over the cells", "cells_without_a_result": 0, "barrier_standard_error_eV": 0.14, "barrier_standard_error_is": "from the 0.14 eV by which such a contact's cells usually scatter", "chemical_potentials_against_the_elements_eV": {"C": 0.0, "Er": -0.9, "Si": -0.9}, "cells": [{"contact_face": "(010)", "contact_strains_percent": [4.9, -5.7], "area_angstrom2": 31.7, "formula": "C95Er12Si10", "electron_barrier_eV": 4.44, "hole_barrier_eV": 0.85, "interface_energy_J_per_m2": 4.11, "k_mesh": [6, 6, 1], "largest_force_eV_per_angstrom": 0.304, "relaxation_settled": true, "thickest_mixed_layer_angstrom": 0.0, "contact_atoms": 22, "contact_atoms_over_3.6_angstrom_from_the_semiconductors": 16, "structure_from_the_learned_potential": {"lattice_angstrom": [[2.518, 5.035, 0.0], [-5.035, 2.518, 0.0], [0.018, -0.472, 32.632]], "species": ["Er", "Er", "Er", "Er", "Si", "C", "C", "C", "C", "C", "C", "C", "C", "C", "C", "C", "C", "C", "C", "C", "C", "C", "C", "C", "C", "C", "C", "C", "C", "C", "C", "C", "C", "C", "C", "C", "C", "C", "C", "C", "C", "C", "C", "C", "C", "C", "C", "C", "C", "C", "C", "C", "C", "C", "C", "C", "C", "C", "C", "C", "C", "C", "C", "C", "C", "C", "C", "C", "C", "C", "C", "C", "C", "C", "C", "C", "C", "C", "C", "C", "C", "C", "C", "C", "C", "C", "C", "C", "C", "C", "C", "C", "C", "C", "C", "C", "C", "C", "C", "C", "Si", "Er", "Er", "Er", "Er", "Si", "Si", "Si", "Si", "Er", "Er", "Er", "Er", "Si", "Si", "Si", "Si"], "cartesian_positions_angstrom": [[0.908, 3.463, -12.149], [-2.959, 2.044, -12.099], [-0.047, 1.219, -9.73], [-1.916, 4.107, -9.614], [1.093, 3.9, -9.377], [-3.766, 5.06, -8.068], [-1.263, 2.118, -7.981], [-3.78, 2.071, -7.962], [-1.242, 5.52, -7.936], [1.25, 5.353, -7.92], [0.015, 2.452, -7.174], [-2.527, 5.094, -7.177], [-2.507, 2.422, -7.154], [-2.506, 7.546, -7.11], [-0.015, 5.133, -7.113], [-0.027, 3.793, -6.291], [-2.5, 3.765, -6.304], [0.063, 1.25, -6.213], [-2.573, 6.306, -6.2], [-2.506, 1.259, -6.139], [-1.263, 3.773, -5.383], [1.23, 3.777, -5.347], [-3.746, 3.776, -5.354], [-1.267, 6.301, -5.313], [-1.24, 1.261, -5.316], [1.26, 2.517, -4.455], [-1.268, 5.033, -4.456], [-1.25, 2.522, -4.454], [-3.772, 2.524, -4.444], [1.254, 5.036, -4.443], [0.0, 5.036, -3.561], [-2.518, 2.518, -3.561], [-2.518, 5.036, -3.561], [0.0, 0.0, -3.561], [0.0, 2.518, -3.561], [0.0, 6.294, -2.67], [-2.518, 3.777, -2.67], [-2.518, 6.294, -2.67], [0.0, 1.259, -2.67], [0.0, 3.777, -2.67], [1.259, 3.777, -1.78], [-1.259, 1.259, -1.78], [-1.259, 3.777, -1.78], [-1.259, 6.294, -1.78], [-3.777, 3.777, -1.78], [1.259, 5.036, -0.89], [-1.259, 2.518, -0.89], [-1.259, 5.036, -0.89], [-3.777, 2.518, -0.89], [1.259, 2.518, -0.89], [-2.518, 5.036, 0.0], [0.0, 0.0, 0.0], [0.0, 2.518, 0.0], [0.0, 5.036, 0.0], [-2.518, 2.518, 0.0], [-2.518, 6.294, 0.89], [0.0, 1.259, 0.89], [0.0, 3.777, 0.89], [-2.518, 1.259, 0.89], [-2.518, 3.777, 0.89], [-1.259, 3.777, 1.78], [-1.259, 6.294, 1.78], [-3.777, 3.777, 1.78], [1.259, 3.777, 1.78], [-1.259, 1.259, 1.78], [-1.259, 5.036, 2.67], [-3.777, 2.518, 2.67], [1.259, 2.518, 2.67], [1.259, 5.036, 2.67], [-1.259, 2.518, 2.67], [0.0, 2.518, 3.561], [0.0, 5.036, 3.561], [-2.518, 2.518, 3.561], [-2.518, 5.036, 3.561], [0.0, 0.0, 3.561], [0.007, 1.252, 4.438], [0.002, 3.782, 4.435], [-2.528, 3.777, 4.452], [-2.522, 1.27, 4.451], [-2.512, 6.282, 4.457], [-1.252, 1.272, 5.308], [1.257, 3.751, 5.313], [-1.26, 3.81, 5.335], [-3.78, 3.748, 5.356], [-1.259, 6.303, 5.379], [1.261, 5.022, 6.135], [-1.246, 2.577, 6.193], [-3.79, 4.974, 6.215], [-1.251, 5.068, 6.285], [-3.785, 2.502, 6.304], [0.092, 5.061, 7.104], [-0.012, 2.52, 7.11], [2.423, 5.035, 7.15], [-2.456, 2.545, 7.168], [-2.585, 5.03, 7.172], [0.31, 3.798, 7.92], [-2.038, 1.259, 7.92], [-0.452, 1.274, 7.952], [-2.928, 6.308, 7.968], [-2.498, 3.774, 8.061], [-1.135, 3.958, 9.365], [-3.444, 1.919, 9.613], [1.219, 2.577, 9.73], [-0.454, 0.441, 12.096], [-1.557, 4.136, 12.144], [0.94, 2.901, 12.891], [-2.965, 1.676, 12.862], [-2.264, 6.067, 14.411], [-0.998, 2.272, 14.415], [-3.515, 3.539, 15.179], [0.255, 4.802, 15.168], [-2.264, 6.059, 17.465], [-1.0, 2.284, 17.448], [-3.514, 3.534, 18.222], [0.25, 4.81, 18.205], [-1.672, 4.115, 19.765], [-0.338, 0.447, 19.736]]}, "structure_relaxed_in_r2scan": {"lattice_angstrom": [[2.518, 5.035, 0.0], [-5.035, 2.518, 0.0], [0.108, -0.513, 32.292]], "species": ["Er", "Er", "Er", "Er", "Si", "C", "C", "C", "C", "C", "C", "C", "C", "C", "C", "C", "C", "C", "C", "C", "C", "C", "C", "C", "C", "C", "C", "C", "C", "C", "C", "C", "C", "C", "C", "C", "C", "C", "C", "C", "C", "C", "C", "C", "C", "C", "C", "C", "C", "C", "C", "C", "C", "C", "C", "C", "C", "C", "C", "C", "C", "C", "C", "C", "C", "C", "C", "C", "C", "C", "C", "C", "C", "C", "C", "C", "C", "C", "C", "C", "C", "C", "C", "C", "C", "C", "C", "C", "C", "C", "C", "C", "C", "C", "C", "C", "C", "C", "C", "C", "Si", "Er", "Er", "Er", "Er", "Si", "Si", "Si", "Si", "Er", "Er", "Er", "Er", "Si", "Si", "Si", "Si"], "cartesian_positions_angstrom": [[0.857, 3.474, -12.065], [-3.017, 2.046, -12.06], [-0.01, 1.146, -9.665], [-1.95, 4.08, -9.514], [1.064, 3.901, -9.359], [-3.767, 5.054, -8.072], [-1.27, 2.147, -7.996], [-3.768, 2.099, -7.998], [-1.234, 5.518, -7.928], [1.239, 5.327, -7.928], [0.005, 2.458, -7.181], [-2.526, 5.092, -7.162], [-2.51, 2.437, -7.158], [-2.514, 7.542, -7.121], [-0.009, 5.119, -7.102], [-0.02, 3.779, -6.285], [-2.498, 3.77, -6.3], [0.057, 1.249, -6.226], [-2.56, 6.305, -6.209], [-2.505, 1.268, -6.148], [-1.258, 3.767, -5.38], [1.24, 3.777, -5.352], [-3.749, 3.766, -5.358], [-1.268, 6.292, -5.313], [-1.232, 1.252, -5.317], [1.259, 2.512, -4.462], [-1.266, 5.024, -4.453], [-1.252, 2.516, -4.453], [-3.775, 2.515, -4.445], [1.257, 5.03, -4.442], [0.0, 5.036, -3.561], [-2.518, 2.518, -3.561], [-2.518, 5.036, -3.561], [0.0, 0.0, -3.561], [0.0, 2.518, -3.561], [0.0, 6.294, -2.67], [-2.518, 3.777, -2.67], [-2.518, 6.294, -2.67], [0.0, 1.259, -2.67], [0.0, 3.777, -2.67], [1.259, 3.777, -1.78], [-1.259, 1.259, -1.78], [-1.259, 3.777, -1.78], [-1.259, 6.294, -1.78], [-3.777, 3.777, -1.78], [1.259, 5.036, -0.89], [-1.259, 2.518, -0.89], [-1.259, 5.036, -0.89], [-3.777, 2.518, -0.89], [1.259, 2.518, -0.89], [-2.518, 5.036, 0.0], [0.0, 0.0, 0.0], [0.0, 2.518, 0.0], [0.0, 5.036, 0.0], [-2.518, 2.518, 0.0], [-2.518, 6.294, 0.89], [0.0, 1.259, 0.89], [0.0, 3.777, 0.89], [-2.518, 1.259, 0.89], [-2.518, 3.777, 0.89], [-1.259, 3.777, 1.78], [-1.259, 6.294, 1.78], [-3.777, 3.777, 1.78], [1.259, 3.777, 1.78], [-1.259, 1.259, 1.78], [-1.259, 5.036, 2.67], [-3.777, 2.518, 2.67], [1.259, 2.518, 2.67], [1.259, 5.036, 2.67], [-1.259, 2.518, 2.67], [0.0, 2.518, 3.561], [0.0, 5.036, 3.561], [-2.518, 2.518, 3.561], [-2.518, 5.036, 3.561], [0.0, 0.0, 3.561], [-0.004, 1.258, 4.449], [-0.005, 3.779, 4.444], [-2.529, 3.776, 4.459], [-2.52, 1.263, 4.454], [-2.512, 6.288, 4.454], [-1.258, 1.272, 5.325], [1.257, 3.757, 5.315], [-1.263, 3.802, 5.345], [-3.788, 3.76, 5.363], [-1.26, 6.301, 5.386], [1.266, 5.018, 6.152], [-1.25, 2.574, 6.207], [-3.788, 4.991, 6.23], [-1.248, 5.056, 6.285], [-3.787, 2.511, 6.304], [0.086, 5.043, 7.113], [-0.015, 2.521, 7.123], [2.435, 5.028, 7.166], [-2.461, 2.531, 7.166], [-2.571, 5.024, 7.184], [0.28, 3.792, 7.937], [-2.017, 1.238, 7.914], [-0.443, 1.261, 7.975], [-2.85, 6.304, 8.005], [-2.505, 3.763, 8.086], [-1.111, 3.959, 9.381], [-3.367, 1.914, 9.582], [1.221, 2.548, 9.692], [-0.364, 0.416, 12.126], [-1.504, 4.141, 12.101], [0.986, 2.895, 12.754], [-2.881, 1.65, 12.807], [-2.221, 6.035, 14.35], [-0.941, 2.242, 14.322], [-3.464, 3.509, 15.075], [0.294, 4.762, 15.064], [-2.242, 6.012, 17.312], [-0.958, 2.257, 17.296], [-3.484, 3.485, 18.002], [0.284, 4.784, 18.018], [-1.639, 4.078, 19.62], [-0.301, 0.41, 19.609]]}}], "notes_on_the_results": {"notes": ["the search could add or remove atoms at the chemical potentials given, as if from a reservoir, and the interface energy includes what that gained; had the two crystals been their only source, with pure elements left over, the same cells would give 4.57 J/m², or less if those elements reacted in turn"]}, "run_times": ["structure search with the learned potential PET-MAD (117 atoms): 549 s on 16 vCPUs (Intel Xeon).", "r²SCAN relaxation in our DFT code (117 atoms): 100 s on 16 vCPUs (AMD EPYC).", "r²SCAN single point in our DFT code (117 atoms): 152 s on 16 vCPUs (AMD EPYC)."]}